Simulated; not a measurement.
{"formula": "Y2Mo3O12", "space_group": "P-42_1m", "property": "effective masses", "method": {"name": "r²SCAN without spin–orbit coupling or phonons, as the bare bands' conductivity masses, averaged over each edge's carriers at 300 K", "program": "The DFT code and BoltzTraP2 26.3.1", "known_error": "We have no test on bands as narrow as its holes', whose masses depend strongly on the functional, and whose real carriers often hop as small polarons, while in our tests the electrons' masses of 12 semiconductors were 8% off HSE06's."}, "notes": ["A carrier's mass is the harmonic mean over directions.", "The distance to the next band is the least at one k-point, among the states within 0.1 eV of the edge.", "A density-of-states mass gives the effective density of states at 300 K, and can lie under the conductivity mass where a band isn't parabolic.", "Values are capped at 50 mₑ. A heavier mass is only rough, and the interpolation's noise can make it far too light.", "Coordinates of k are in the reciprocal axes of the conventional cell.", "The remaining notes are on the crystal's structure and ground state.", "A real form can lie above another if it is made at high pressure or temperature. DFT can also misrank two forms, as r²SCAN puts rutile above anatase, and hcp Co above bcc.", "In a wide-gap oxide of Ti, V, Nb, Ta, Mo or W, the gap in r²SCAN is typically 0 to 15% below the measured edge of absorption, by our tests."], "caution": "Some of these results are doubtful; see the notes after them.", "values": {"electron_mass_mₑ": 2.0, "electron_masses_by_direction_mₑ": {"in the ab plane": 2.3, "along c": 1.6}, "electron_density_of_states_mass_mₑ": 1.8, "effective_density_of_conduction_states_at_300_K_per_cm3": 6.2e+19, "conduction_bottom_at": "Γ", "distance_to_the_next_conduction_band_eV": 0.28, "hole_mass_mₑ": 41, "hole_masses_by_direction_mₑ": {"in the ab plane": 31, "along c": "over 50"}, "hole_density_of_states_mass_mₑ": 27, "effective_density_of_valence_states_at_300_K_per_cm3": 3.5e+21, "valence_top_at": "near k = (0.25, 0.25, 0.5)", "distance_to_the_next_valence_band_eV": 0.0}, "structure": {"cell": {"a": 7.366, "c": 10.569}, "sites": [["Y", "4e", 0.1865, 0.6865, 0.2615], ["Mo", "2a", 0, 0, 0], ["Mo", "4e", 0.2069, 0.7069, 0.6444], ["O", "4e", 0.1946, 0.6946, 0.4789], ["O", "4e", 0.3734, 0.8734, 0.6904], ["O", "8f", 0.0045, 0.225, 0.704], ["O", "8f", 0.0407, 0.8095, 0.0967]], "relaxed_in": "r²SCAN", "starting_structure": "a calculated one from the Materials Project"}, "ground_state": {"method": "r²SCAN", "program": "dft", "energy_above_hull_meV_per_atom": 8, "magnetic_order": "none"}, "notes_on_the_results": {"notes": ["Holes, whose edge lies at a point near k = (0.25, 0.25, 0.5): 30.9 mₑ in the ab plane and 120 along c, with a harmonic mean of 41.1. Their density-of-states mass, with all bands and valleys, is 26.7 mₑ. At the edge's own wavevector, the next band lies 0.04 eV lower. Among the states within 0.1 eV of the edge, that vertical distance falls to zero.", "HSE06 puts the valence top near k = (0.26, 0.26, 0), so the holes' masses may differ from these.", "The remaining notes are on the crystal's structure and ground state.", "The crystal lies 8 meV per atom above another structure of this formula, one built by analogy with a form of Sm₂Mo₃O₁₂, in space group C2/c."]}, "run_times": {"this_property": ["r²SCAN single point with band energies, 5 runs (34 atoms, 3×3×3 k-mesh): from 22 s (bands at 18 k-points) to 2.4 min (bands at 320 k-points) on 16 vCPUs (AMD EPYC), summing to 6.5 min.", "r²SCAN single point with band energies (34 atoms, 3×3×3 k-mesh, bands at 1 k-point): 27 s on 4 vCPUs (AMD EPYC).", "BoltzTraP2, band interpolation and Boltzmann transport (34 atoms, 15 bands, 151 irreducible k-points): 4 s on 4 vCPUs (AMD EPYC).", "Together these used 1.8 vCPU-hours."]}}